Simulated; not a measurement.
{"formula": "La3Ni2Au4", "space_group": "C2/m", "property": "Mössbauer parameters", "of": {"nucleus": "197Au"}, "method": {"name": "r²SCAN", "program": "dft", "known_error": "Those of linear gold(I) were 11 to 38% too small, and those of square-planar gold(III) up to 1.9 mm/s off, most of all where the measured one is near zero."}, "notes": ["Spin–orbit coupling is left out, which can move the gradients at and beside Au. In our tests it moved some heavy elements' by next to nothing, and Bi's in Bi₂Se₃ by over half.", "Where the asymmetry is near 1, the signs and Vzz's axis say little.", "The line was fitted to shifts from −1.47 to +2.45 mm/s, so one outside that range may be further off."], "values": {"sites": {"Au1": {"isomer_shift_mm_per_s": null, "quadrupole_splitting_mm_per_s": 2.82, "Vzz_1e21_V_per_m2": 26.6, "asymmetry": 0.11, "Vzz_axis": "at 88° to its shortest bond (to Ni)"}, "Au2": {"isomer_shift_mm_per_s": null, "quadrupole_splitting_mm_per_s": -3.86, "Vzz_1e21_V_per_m2": -32.8, "asymmetry": 0.83, "Vzz_axis": "towards a neighbouring Ni"}}}, "structure": {"cell": {"a": 11.383, "b": 4.301, "c": 9.064, "beta": 111.94}, "sites": [["La", "2a", 0, 0, 0], ["La", "4i", 0.3237, 0, 0.348], ["Ni", "4i", 0.3887, 0, 0.7251], ["Au", "4i", 0.0448, 0, 0.3728], ["Au", "4i", 0.2824, 0, 0.925]], "relaxed_in": "r²SCAN", "starting_structure": "a calculated one from the Alexandria database"}, "ground_state": {"method": "r²SCAN", "program": "dft", "energy_above_hull_meV_per_atom": 60, "magnetic_order": "none"}, "notes_on_the_results": {"notes": ["The parameters are for atoms at rest. Velocities are for the γ ray of 77.3 keV. The splitting has the sign of eQVzz, for the ground level's tabulated quadrupole moment Q of +547 mb (Stone, IAEA, INDC(NDS)-0833, 2021). A site's number counts its element's sites in the structure's order.", "At Au1 the isomer shift comes out as +6.33 mm/s.", "At Au2 the isomer shift comes out as +5.93 mm/s.", "By Löwdin's projections in the DFT code, Au1's d orbitals hold 9.63 electrons, and dxy + dx²−y² − (dxz + dyz)/2 − dz² is −0.01, with z along the axis of Vzz; Au2's d orbitals hold 9.64 electrons, and dxy + dx²−y² − (dxz + dyz)/2 − dz² is 0.00, with z along the axis of Vzz. These counts move charge from anions to cations, so they compare only between sites with like neighbours, and to about 0.03 electron. A positive imbalance makes Vzz more positive, but uneven p orbitals, which aren't counted, often outweigh it.", "The isomer shift is against a source in Pt, from the density at the nucleus by a straight line that is fitted to the measured shifts of 12 sites. It misses those by nearly a fifth of their range, so the shift isn't given as a value."]}, "run_times": {"this_property": ["r²SCAN single point with electric field gradients (9 atoms, 1,920 k-points): 72 s on 16 vCPUs (Intel Xeon).", "r²SCAN single point with electric field gradients on a coarser k-mesh as a check (9 atoms, 972 k-points): 2.6 min on 4 vCPUs (Intel Xeon).", "r²SCAN single point (9 atoms, 480 k-points): 32 s on 16 vCPUs (AMD EPYC).", "Together these used 38 vCPU-minutes."]}}